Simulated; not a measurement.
{"formula": "SrNiN3", "space_group": "C2/m", "property": "band gap under pressure", "method": {"name": "r²SCAN, from cells of slightly less and more volume with the shape and atoms relaxed, at 0 K", "program": "dft", "known_error": "In our tests of r²SCAN on nine mostly stiff crystals without moments, the gap's dE/d ln V was on average 1.0 eV from the measured one and its dE/dP 7 meV per GPa, though a soft crystal's error per GPa can be many times that."}, "caution": "Some of these results are doubtful; see the notes after them.", "structure": {"cell": {"a": 11.387, "b": 4.079, "c": 7.509, "beta": 103.59}, "sites": [["Sr", "4i", 0.1753, 0, 0.3049], ["Ni", "4i", 0.4617, 0, 0.3515], ["N", "4i", 0.3531, 0, 0.9717], ["N", "4i", 0.375, 0, 0.5314], ["N", "4i", 0.3955, 0, 0.1268]], "relaxed_in": "r²SCAN", "starting_structure": "a calculated one from the Alexandria database"}, "values": {"gap_slope_with_pressure_meV_per_GPa": -21.2, "gap_slope_with_log_volume_eV": 0.9, "least_direct_gap_slope_with_log_volume_eV": 1.24, "hydrostatic_bulk_modulus_GPa": 42.3}, "ground_state": {"method": "r²SCAN", "program": "dft", "energy_above_hull_meV_per_atom": 58, "band_gap_eV": 0.52, "magnetic_order": "none"}, "notes_on_the_results": {"notes": ["With 2% less and more volume (steps of 0.02 in ln V), and the shape and atoms relaxed, the pressure changes by +0.90 and −0.79 GPa, which is a bulk modulus of 42.3 GPa. Each 1% of volume changes a by 0.21%, b by 0.62% and c by 0.16%, and the angles too.", "The r²SCAN gap changes by −18 meV when squeezed and by +18 meV when stretched, so dE/d ln V is 0.90 eV and dE/dP is −21.2 meV per GPa.", "The least direct gap changes by −24 meV when squeezed and by +25 meV when stretched, so its dE/d ln V is 1.24 eV and its dE/dP is −29.2 meV per GPa.", "A slope of under 1 eV in the volume is within the method's error, so even its sign is unsure.", "The remaining notes are on the crystal's structure and ground state.", "At its size, the gap in r²SCAN is typically 20 to 40% too narrow, by our tests, and can be under half the real one."]}, "run_times": {"this_property": ["r²SCAN relaxation in a fixed cell, 9 runs (10 atoms, 225 k-points): from 5 s (2 steps) to 19 s (5 steps) on 16 vCPUs, summing to 1.7 min.", "r²SCAN single point with band energies, 3 runs (10 atoms): from 17 s (120 k-points, bands at 64 k-points) to 18 s (162 k-points, bands at 52 k-points) on 4 vCPUs (AMD EPYC), summing to 52 s.", "Together these used 31 vCPU-minutes."]}}